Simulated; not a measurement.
{"formula": "Ca2Ni3PdGe4", "space_group": "P-4m2", "property": "plasma frequency and Fermi velocity", "method": {"name": "r²SCAN", "program": "The DFT code and BoltzTraP2 26.3.1", "known_error": "In our tests on 28 metals, its plasma frequencies missed the measured ones by 13% in the median and were mostly too high, most of all in the magnets Fe and FeSn, at 1.7 and 2.6 times the measured."}, "notes": ["BoltzTraP2 interpolated the bands from 765 irreducible k-points. The sums over the Fermi surface are at 300 K, without spin–orbit coupling. The plasma frequency is Drude's, unscreened. All electrons are taken to have one mean free path λ, which isn't calculated. Correlations that make electrons heavier are left out."], "structure": {"cell": {"a": 4.12, "c": 9.823}, "sites": [["Ca", "2g", 0, 0.5, 0.2553], ["Ni", "1a", 0, 0, 0], ["Ni", "2g", 0, 0.5, 0.6232], ["Pd", "1b", 0.5, 0.5, 0], ["Ge", "1c", 0.5, 0.5, 0.5], ["Ge", "1d", 0, 0, 0.5], ["Ge", "2g", 0, 0.5, 0.8632]], "relaxed_in": "r²SCAN", "starting_structure": "a calculated one from the Alexandria database"}, "values": {"plasma_frequency_eV": 4.91, "rms_fermi_velocity_1e5_m_per_s": 5.63, "resistivity_times_mean_free_path_1e-16_ohm_m2": 11.7, "lowest_plasma_frequency_eV": 3.6, "highest_plasma_frequency_eV": 5.45, "resistivity_times_mean_free_path_along_best_axis_1e-16_ohm_m2": 9.15, "resistivity_times_mean_free_path_along_worst_axis_1e-16_ohm_m2": 26.9}, "ground_state": {"method": "r²SCAN", "program": "dft", "energy_above_hull_meV_per_atom": 29, "magnetic_order": "none"}, "notes_on_the_results": {"notes": ["The plasma frequency is 5.45 eV in the ab plane and 3.60 along c, with a root mean square of 4.91. On their own k-mesh, these sums have 0.49 states per eV and atom at the Fermi level.", "The resistivity times λ is 9.15 × 10⁻¹⁶ Ω m² in the ab plane and 26.9 along c, with a harmonic mean of 11.7."]}, "run_times": {"this_property": ["r²SCAN single point with band energies (10 atoms, 256 k-points, bands at 56 k-points): 32 s on 4 vCPUs (AMD EPYC).", "r²SCAN single point with band energies, 6 runs (10 atoms, 256 k-points): from 16 s (bands at 126 k-points) to 33 s (bands at 320 k-points) on 16 vCPUs (AMD EPYC), summing to 2.7 min.", "BoltzTraP2, band interpolation and Boltzmann transport, 4 runs (10 atoms, 7 bands): from 4 s (56 irreducible k-points) to 9 s (765 irreducible k-points) on 4 vCPUs (Intel Xeon), summing to 23 s.", "Together these used 47 vCPU-minutes."]}}